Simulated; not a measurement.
{"formula": "SrMnO2Br", "space_group": "Cmcm", "property": "orbital make-up of the electronic states", "method": {"name": "r²SCAN+U (U = 1.7 eV on Mn), with Löwdin's projections of the states", "program": "our DFT code", "known_error": "In our tests on eleven compounds of Cr to Ni, VASP's U, which acts on other orbitals than our DFT code's, gave the d states 1 to 9 points more of the valence edge, in one made the lowest empty state another band's, and moved the d states' centre up by up to 0.4 eV and the anion's p down by up to 0.6 in the five where those were compared, while another choice of orbitals often changes a share by 10 to 60% of itself."}, "notes": ["Our DFT code projects the states on free atoms' orbitals, made orthogonal by Löwdin's method, and our own script averages over energy, so counts and shares are approximate.", "A shell's centre is the mean energy of the middle 80% of its filled states, over all its element's atoms, and its marks are the means around their 10% and 90% points. Its count includes its share of the bonds, so a formally empty shell has one too.", "What a shell has below the lowest energy that is counted, as in the 2s bands of N, O and F, is left out, so its count can be short.", "Energies are from the valence-band top, and states are counted down to −12 eV. A shell may have gaps between its marks, so its centre is a mean and needn't be a level. Weight in a distant band can pull a mark far out, and the centre too.", "The U lowers the filled states of the shell that it acts on and raises the empty ones, so these figures depend on its size.", "The shares of the highest filled and the lowest empty state are means over any states that are degenerate with them. Those within 0.3 eV can differ, since a flatter band nearby can outweigh that state.", "The rest of the states lies in shells that aren't named, such as most elements' outer s, or in no orbital, as between the atoms. Most metals' empty p shells aren't projected on, so their neighbours' counts and shares take in part of that weight.", "The empty d shell of Sr is projected on for the shares, and not for the counts.", "The d shell of Sr is wide enough to take in part of the neighbours' states, so its weight in the filled states can be too high.", "These states are calculated without spin–orbit coupling, which would split Br 4p.", "The remaining notes are on the crystal's structure and ground state.", "In our tests on oxides, the gap in r²SCAN with a U missed measured ones by 0.5 eV on average, and was about as often too wide as too narrow.", "r²SCAN+U can choose the wrong magnetic order, or give one to a crystal that really has none."], "caution": "The crystal's structure or ground state is in some doubt; see the notes after the results.", "values": {"filled_shells": {"Mn 3d": {"electrons_per_atom": 4.9, "centre_eV": -2.7, "lower_mark_eV": -4.5, "upper_mark_eV": -0.3}, "O 2p": {"electrons_per_atom": 5.1, "centre_eV": -1.98, "lower_mark_eV": -4.0, "upper_mark_eV": -0.3}, "Br 4p": {"electrons_per_atom": 5.7, "centre_eV": -1.2, "lower_mark_eV": -2.3, "upper_mark_eV": -0.4}}, "shares_within_0.3_eV_of_the_valence_band_top_percent": {"O 2p": 57, "Mn 3d": 25, "Br 4p": 13, "Sr 4d": 2, "the rest": 2}, "shares_within_0.3_eV_of_the_conduction_band_bottom_percent": {"Mn 3d": 52, "O 2p": 35, "Sr 4d": 5, "the rest": 8}, "shares_of_the_highest_filled_state_percent": {"O 2p": 66, "Mn 3d": 22, "Br 4p": 8, "Sr 4d": 2, "the rest": 2}, "shares_of_the_lowest_empty_state_percent": {"Mn 3d": 53, "O 2p": 33, "Sr 4d": 5, "the rest": 8}}, "structure": {"cell": {"a": 5.764, "b": 12.438, "c": 5.478}, "sites": [["Sr", "4c", 0, 0.1136, 0.25], ["Mn", "4c", 0, 0.4921, 0.25], ["O", "8e", 0.2755, 0, 0], ["Br", "4c", 0, 0.7432, 0.25]], "relaxed_in": "r²SCAN+U (U = 1.7 eV on Mn)", "starting_structure": "a calculated one from the Alexandria database"}, "ground_state": {"method": "r²SCAN+U", "program": "our DFT code", "energy_above_hull_meV_per_atom": 0, "magnetic_order": "antiferromagnetic"}, "notes_on_the_results": {"notes": ["The remaining notes are on the crystal's structure and ground state.", "The electrons with a U may settle in several states, and this is the lowest that a search found in this cell."]}, "run_times": {"this_property": ["Our DFT code, r²SCAN+U single point with density of states, 2 runs (20 atoms, 60 k-points, 540-point k-mesh for the density of states, spin-polarised): 40 s to 1.9 min each on 16 vCPUs.", "Of these, the runs added for the analysis of the shells (methods run: r²SCAN+U) used 11 vCPU-minutes.", "Of these, the runs added for the analysis of the band edges (methods run: r²SCAN+U) used 30 vCPU-minutes.", "A calculation may also rest on runs that weren't added for it."]}}